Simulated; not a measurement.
{"film": "amorphous In–Ga–Zn oxide (In:Ga:Zn = 2:1:1)", "defect": "one added H", "method": "Plane-wave PAW DFT in VASP 6.6.1, with the potentials In_d, Ga_d_GW, Zn, O and H, at 450 eV, in a periodic amorphous cell of about 72 metal atoms, made self-consistent at the one k-point (¼, ¼, ¼). Each run begins with a rough one in PBEsol, which in a charged cell gives a BRMIX warning, as it starts from neutral atoms. Every run is a single point at a structure that r²SCAN relaxed in our DFT code, in a cell that a learned potential had quenched. A defect's structure is a minimum from a search about one site. It needn't be the lowest there, nor its charge the stable one. The cell has one defect for about 100 O, and a uniform background cancels any charge. Its O are matched to the perfect film's by the least movement, which also names any vacant site, and a distance from the defect is from the nearest of that site and its H. r²SCAN and LAK are meta-GGAs, and HSE06 is a screened hybrid. A quadrupole coupling, as NMR sees it, is C_Q = eQV_zz/h, where V_zz is the largest principal value in size of the electric field gradient at the nucleus, with the atoms at rest and no spin. η is that tensor's asymmetry, from 0 to 1, and near 1 the sign of C_Q means little. Q is 2.85783 for ²H, −25.58 for ¹⁷O, 772 for ¹¹⁵In, 107 for ⁷¹Ga and 122 for ⁶⁷Zn, in mb (Pyykkö, Mol. Phys. 116, 1328, 2018), the last good to 8%. The cores are frozen, so their polarisation is left out. The atoms described are any H, any hydroxyl's O, the nearest metal to any H on metal and, where electrons are trapped, the nearby metal or pair of metals whose spheres gain most s electrons in r²SCAN. Beside an H, those must also match the metals that hold the electrons in our DFT code. If that leaves no O or no metal, the most changed one is added, which is that within 4 Å whose 1s level the defect moves most, up or down. In, Ga and Zn count as bonded to O within 2.65, 2.35 and 2.5 Å, and to H within 2.45, 2.2 and 2.25, and H to O within 1.3.", "film's_making": "The film is modelled by 8 cubic, periodic and stoichiometric cells of 171 atoms, with no surface and no hydrogen of their own. A learned potential cooled each from a melt, at 10 K/ps from 1,900 to 700 K, at no pressure. r²SCAN relaxed the cells to zero pressure, though a cube keeps a shear stress of about 1 GPa, and aged them: it put a vacancy (neutral, and +2) or a proton at each O, or a hydride beside each metal atom, relaxed, undid that and relaxed again, and kept any form that was over 0.04 eV lower with no O–O or metal–metal bond. A wider search can still find lower ones. A sputtered or ALD film isn't made so, and its structure may differ.", "known_errors": "Against PySCF's r²SCAN with all electrons in 11 small molecules, the gradients at In, Ga and Zn were on average 10 to 12% too small with the usual potentials, and 2 to 4% with semicore ones, which free the next s and p shells. With either they were about 4% too small at O, and 3% too large at H. In four cells of amorphous InGaZnO₄, semicore potentials raised In's by 10%, Ga's by 9% and Zn's by 4%. No value here is corrected for that. In five defects' cells with the usual potentials, a cutoff of 600 eV or four k-points moved an element's in r²SCAN by under 1% on average. No larger cell was tried, and no second code has repeated a film.", "lab_check": "Against seven measured couplings of Zn, Ga and O in crystalline oxides and hydroxides, r²SCAN's median miss was 20%, which misses our bar of 15%, LAK's 20% and HSE06's 18%. r²SCAN's were 20 to 26% too small at three Ga, 43% at the one Zn, and up to 17% too large at three O. With semicore potentials, which we tried afterwards, its median miss was 18%. We found none at In or H, or in a film.", "series": "Quadrupole couplings: added H atoms in amorphous In–Ga–Zn oxide (In:Ga:Zn = 2:1:1)", "cell": {"name": "cell 7, site 111", "atoms_with_no_defect": "In36 Ga18 Zn18 O99", "side_Å": 13.11, "film's_density_g/cm³": 6.1}, "charge": "−1", "hydrogen_is": "a hydroxyl", "atoms_within_4_Å_of_the_defect_or_described_below,_by_their_numbers_in_this_cell,_xyz_in_Å": "H 171: 0.00 0.00 0.00; O 112: -0.67 -0.66 0.30; O 165: 0.95 1.33 -0.67; In 27: 0.64 -2.38 0.57; Zn 71: -2.15 -0.76 -1.10; In 11: -0.43 2.47 0.47; In 23: 1.30 -0.20 -2.24; O 106: 1.97 -0.95 1.54; Zn 59: -1.88 0.17 1.92; O 148: -0.69 -0.84 -2.50; O 98: 0.18 1.50 2.31; O 111: 1.96 -1.82 -1.05; O 166: -2.31 1.86 1.08; Ga 52: 1.55 0.36 2.76; Ga 53: 2.74 1.93 -0.69; O 161: -3.50 0.55 -1.24; O 86: -0.18 -3.02 2.42; O 75: -0.85 3.69 -1.20; In 24: 3.65 -1.57 0.41; In 3: -2.52 -2.35 2.05", "about_this_form": ["Its H is bonded as at charge +1, and metals nearby trap the two further electrons. Except in Ga-rich films with no In, such forms nearly always lie over their site's form at +1 in HSE06, even with the Fermi level at the conduction edge."], "nuclei": [{"nucleus": "²H of atom 171", "is": "a hydroxyl's H", "neighbours_(and_how_many_O_each_metal_has)": "nearest O at 0.989 and 1.77 Å; its O has Zn at 2.04 Å (4 O), Zn at 2.18 Å (4 O), In at 2.18 Å (6 O)", "C_Q_MHz": {"r²SCAN": 0.22, "LAK": 0.219, "HSE06": 0.222}, "η": {"r²SCAN": 0.08, "LAK": 0.09, "HSE06": 0.08}}, {"nucleus": "¹⁷O of atom 112", "is": "a hydroxyl's O", "neighbours_(and_how_many_O_each_metal_has)": "Zn at 2.04 Å (4 O), Zn at 2.18 Å (4 O), In at 2.18 Å (6 O); H at 0.989 Å", "from_the_defect_Å": 0.99, "in_the_perfect_film": "Zn at 1.97 Å (4 O), Zn at 2.02 Å (4 O), In at 2.17 Å (6 O), In at 2.17 Å (6 O)", "moved_from_there_Å": 0.96, "in_the_perfect_film_in_r²SCAN": {"C_Q_MHz": -1.98, "η": 0.74}, "C_Q_MHz": {"r²SCAN": -4.6, "LAK": -4.95, "HSE06": -4.63}, "η": {"r²SCAN": 0.75, "LAK": 0.66, "HSE06": 0.79}}, {"nucleus": "¹¹⁵In of atom 3", "is": "a metal with a share of the trapped electrons", "neighbours": "O at 2.18, 2.26, 2.35 and 2.46 Å; nearest metal Zn at 2.60 Å", "from_the_defect_Å": 4.01, "in_the_perfect_film": "O at 2.15, 2.17, 2.20, 2.20, 2.26 and 2.27 Å; nearest metal Zn at 2.92 Å", "moved_from_there_Å": 0.23, "s_electrons_gained_in_r²SCAN": 0.28, "in_the_perfect_film_in_r²SCAN": {"C_Q_MHz": -141, "η": 0.49}, "C_Q_MHz": {"r²SCAN": -413, "LAK": -425, "HSE06": -436}, "η": {"r²SCAN": 0.29, "LAK": 0.27, "HSE06": 0.28}}], "other_atoms_within_4_Å": {"columns": "the atom (and its neighbours), its distance from the defect in Å, C_Q in MHz in the perfect film in r²SCAN, the same here in r²SCAN, LAK and HSE06, and η here in r²SCAN", "rows": ["O 165 (In2Ga) 1.77 5.17 4.27 4.03 4.45 0.40", "In 27 (6 O) 2.53 164 255 252 268 0.41", "Zn 71 (4 O) 2.53 -15.3 22.1 22.4 22.5 0.62", "In 11 (5 O) 2.56 150 -114 -111 -120 0.46", "In 23 (6 O) 2.60 -138 -119 -119 -125 0.81", "O 106 (In2Ga) 2.68 5.94 5.63 5.30 5.86 0.84", "Zn 59 (4 O) 2.69 -26.2 33.5 34.2 34.4 0.24", "O 148 (In3Zn) 2.73 2.62 2.36 2.15 2.55 0.54", "O 98 (In2GaZn) 2.76 -2.68 4.25 3.97 4.47 0.66", "O 111 (In3Zn) 2.87 2.98 2.92 2.69 3.06 0.75", "O 166 (In2Zn) 3.16 4.08 3.97 3.68 4.17 0.59", "Ga 52 (4 O) 3.19 7.2 6.1 6.1 6.4 0.95", "Ga 53 (4 O) 3.42 -13.2 14.9 15.0 15.7 1.00", "O 161 (InZn2) 3.75 3.82 3.89 3.46 4.15 0.51", "O 86 (In4) 3.88 -1.50 -1.93 -1.83 -2.06 0.22", "O 75 (In3) 3.97 -4.35 3.94 3.59 4.17 0.91", "In 24 (5 O) 4.00 179 191 189 201 0.64"]}, "run_times": ["r²SCAN ground state, with core levels and field gradients, in VASP, 2 runs (171 to 172 atoms): 644 to 898 s each on 16 vCPUs (Intel Xeon).", "LAK ground state, with core levels and field gradients, in VASP (172 atoms): 1,018 s on 16 vCPUs (Intel Xeon).", "HSE06 ground state, with core levels and field gradients, in VASP (172 atoms): 3,167 s on 16 vCPUs (AMD EPYC)."]}